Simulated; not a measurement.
{"formula": "Sr3GeO5", "space_group": "P4/ncc", "property": "point defect", "of": {"defect": "Al on Ge's site"}, "method": {"name": "r²SCAN supercell at one k-point, searched from several starting structures in PBEsol, relaxed in VASP, given its energies by single points in our DFT code, corrected for its size, and set against HSE06's band edges", "program": "VASP 6.6.1 for the supercells' structures, with our DFT code for their energies, our DFT code for the band edges and the permittivity, and pydefect 0.10.1 for the correction", "known_error": "Twenty-four acceptors' levels were 0.26 eV from measured ones on average, and mostly too deep, and localised holes were up to 0.8 eV too deep; formation energies were 0.5 eV off for Schottky and Frenkel pairs, nearly all in halides, and a like calculation of neutral oxygen vacancies was 0.8 eV off. All those tests but the oxygen vacancies' had VASP's energies for the supercells, and not our DFT code's. The cells weren't relaxed again in our DFT code, which would usually change the energies only slightly. A capture's relaxation and emission peak are more sensitive to that."}, "notes": ["Charges from +1 to −1 were calculated, in a supercell of 72 atoms whose images lie 10.0 Å apart. There, at one mean-value k-point, away from Γ, VASP relaxed nine defect structures with PBEsol, and then, with r²SCAN, the best at each charge that the defect held. A relaxation stops, often at its first step in the second functional, once it is predicted to gain under 4 meV more in the first or 8 meV in the second, and that gain is counted. One that runs out of steps may have up to 50 meV left. The size correction (after Kumagai and Oba) uses a static permittivity of 11.0 to 14.0 by axis.", "The remaining notes are on the crystal's structure and ground state.", "The gap in r²SCAN is typically 20 to 30% too narrow, by our tests."], "caution": "Some of these results are doubtful; see the notes after them.", "values": {"host_band_gap_eV": 4.62, "stable_charges": [0, -1], "further_charges_may_be_stable": true, "transition_levels": [{"charges": "0/-1", "above_valence_band_eV": 1.05, "below_conduction_band_eV": 3.57, "kind": "hole localised at the defect"}], "formation_energy_with_fermi_level_at_valence_band_top_eV": {"0": 0.5, "-1": 1.55}, "formation_energy_with_fermi_level_in_mid_gap_eV": -0.76, "growth_for_these_energies": {"favours_the_defect": "most", "chemical_potentials_from_elements_at_0_K_eV": {"Al": -7.09, "Ge": -5.12}, "in_equilibrium_with": ["the phases into which the crystal would decompose, in its place", "O₂ gas at 1000 K and 1 bar", "solid SrO from the Materials Project", "solid Sr₂GeO₄ from the Materials Project", "solid Sr₁₀Al₆O₁₉ from the Materials Project"]}, "unpaired_electrons": {"0": 1, "-1": 0}, "capture_of_a_carrier": {"charge_before": 0, "captures": "electron", "zero_phonon_line_eV": 3.57, "relaxation_energy_eV": 1.09, "mean_phonon_energy_meV": 38, "huang_rhys_factor": 29.0, "classical_barrier_to_nonradiative_capture_eV": 1.42, "emission_peak_if_radiative_eV": 2.48, "emission_width_at_300_K_eV": 0.6}}, "structure": {"origin_choice": 2, "cell": {"a": 7.074, "c": 11.116}, "sites": [["Sr", "4c", 0.25, 0.25, 0.0114], ["Sr", "8f", 0.0558, 0.9442, 0.25], ["Ge", "4b", 0.75, 0.25, 0], ["O", "4c", 0.25, 0.25, 0.2921], ["O", "16g", 0.0755, 0.663, 0.4023]], "relaxed_in": "r²SCAN", "starting_structure": "a calculated one from the Alexandria database"}, "ground_state": {"method": "r²SCAN", "program": "our DFT code", "energy_above_hull_meV_per_atom": 6, "magnetic_order": "none"}, "notes_on_the_results": {"notes": ["Aligned by the mean electrostatic potential, HSE06's valence-band top lies 0.75 eV below r²SCAN's, and its conduction-band bottom 0.21 eV above r²SCAN's, whose gap is 3.67 eV with the supercell's settings. Unless it is said below, a deep level stays put while those edges move, so its depth changes by that edge's shift.", "The formation energies and levels are from single points in our DFT code with r²SCAN, at the same k-point, on the structures that VASP relaxed: the perfect cell's and the defect's at charges of +1, 0 and −1, and also as the trapped hole distorts it. The elements' energies are our DFT code's too, as the chemical potentials are. The structures, the spins, the orbitals that decide which states count and the relaxation that follows a capture are VASP's. So are r²SCAN's own gap and band edges above, and the energy by which the perfect crystal traps a carrier, which therefore compares only roughly with the energies here.", "At the level (0/−1) the hole is localised on a single O (one with 6 Sr neighbours). Its energy is taken from the orbital that it empties, in the distorted cell with that orbital filled, since r²SCAN would spread it out, and moves with the valence-band top from r²SCAN to HSE06. It isn't known whether the defect can turn positive, since no starting structure put a second hole into the first one's distortion.", "At a charge of −1, it has 4 O at 1.76 Å, where Ge had 4 O at 1.76 Å. At a charge of 0 the defect has the localised hole. 84% of its orbital is on one O. The O's 6 bonds to Sr, of 2.45 to 3.10 Å, lengthen by between 0.11 and 0.18 Å.", "These energies put the crystal 6 meV per atom above its competing phases of other formulas, which is within the functional's error, so it is taken as level with them, which narrows the chemical potentials' range or fixes them.", "At a charge of 0 the defect can capture an electron from the conduction-band bottom, which frees 3.57 eV. The atoms then move, by 3.8 amu^½ Å in mass-weighted distance, and give 1.09 eV to phonons, so the emission peaks at 2.48 eV. Of that relaxation, 0.38 eV is the correction for the cell's size, mostly for the ions' polarisation beyond it. The motion and its forces are only those within the cell. By the forces that set off that motion, the phonons' mean energy is 38 meV, and so the Huang–Rhys factor is 29. That makes the band 0.48 eV wide at half its height in the cold, and 0.60 eV at 300 K. The two states' parabolas cross 1.4 eV up, which is the classical barrier to capture without light. Any error in HSE06's gap passes into these energies. Stiff modes rule the phonons' mean energy, so the Huang–Rhys factor is a lower bound. The electron is taken from its band's edge, though by this method it first traps itself in this crystal, by 0.43 eV, which would lower the zero-phonon line by as much. In our tests in GaN, this method's emission peaks were 0.15 to 0.9 eV too low.", "By this method a hole also traps itself in the perfect crystal, by 0.84 eV, so no more than the rest of its depth binds it to the defect.", "O₂ is taken as no richer than at 1000 K and 1 bar, and all else is at 0 K. With the Fermi level less than 3.07 eV below the conduction-band bottom its energy is below zero, so it would form until it had pushed the Fermi level back.", "Only the nearest neighbours are listed, so longer bonds may be left out. HSE06 often makes so wide a gap too narrow, by a few tenths of an eV or, in the widest, by over 2 eV, so levels may lie further from one edge or both than is given, and one just inside the true gap may be missed. The edges' error also passes into the formation energies of charged states, and of those with a shallow or localised carrier."]}, "run_times": {"this_property": ["Our DFT code, r²SCAN single point (36 atoms, 16 k-points): 12 s on 4 vCPUs (Intel Xeon).", "Our DFT code, HSE06 single point with band energies (36 atoms, 18 k-points, bands at 1 k-point): 2.5 min on 16 vCPUs (Intel Xeon).", "Our DFT code, r²SCAN single point with band energies (36 atoms, 32 k-points, bands at 4 k-points): 21 s on 4 vCPUs (Intel Xeon).", "Our DFT code, r²SCAN DFPT Γ-point phonons, permittivity and Born charges with their ground state (36 atoms, 16 k-points, further k-points of its own for the field's response): 1.8 min on 16 vCPUs (AMD EPYC).", "pydefect, finite-size charge corrections, 15 runs: 2 to 3 s each on 4 vCPUs, summing to 38 s.", "Our DFT code, r²SCAN single point, 5 runs (72 atoms, 1 k-point): from 31 s (charged cell) to 2.4 min (spin-polarised, charged cell) on 4 vCPUs (Intel Xeon), summing to 5.8 min.", "Our DFT code, r²SCAN single point with band energies (36 atoms, 32 k-points, bands at 12 k-points): 62 s on 4 vCPUs (Intel Xeon).", "Its runs, timed or not, include those on the perfect crystal, and any on an element, but not those behind its hull of competing phases."]}}